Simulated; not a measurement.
{"series": "Ions by the loss of a monomer from the dimer of MH3, in the gas", "what_changes": "the central atom, M", "about": "These values are gathered from the members' own records, and the series may have further members that aren't given here. A pair of members is compared in the methods that have both. The methods disagree on it if two put it in opposite orders, each by more than any stated margin, and it's otherwise too close to tell if one is within that margin. Signs are counted likewise. A percentage is null where the mean size is within the margin. Agreement between methods doesn't show that they're right.", "quantities": [{"quantity": "the threshold at 0 K of dissociative ionisation, in eV", "methods_and_checks": ["A threshold is the least energy that an electron has to bring for the parts at rest, with no barrier or resonance calculated, and a negative one means that the step gives out energy. Single points in PySCF, in a triple-zeta basis with diffuse functions (quadruple zeta for CCSD(T)), on ωB97X-D3(BJ) structures, with a shared spin–orbit shift and, unless the value is vertical, zero-point energy. A member may never have been made. Each ion has the lowest form that any start reached. Other isomers weren't searched for, and may lie lower. The check that follows covers only the members that are marked as within it. On 16 measured thresholds of dissociative ionisation (of halomethanes, three hydrides and three carbonyls), ωB97M-V is off by a mean of 0.25 eV (2.1%), which passes the limit of 3% that was set beforehand, as do its trends."], "members": [{"member": "e⁻ + B2H6 → BH3⁺ + BH3 + 2 e⁻", "ωB97M-V": 13.49, "PBE0-D3(BJ)": 13.63, "r²SCAN-D4": 13.54, "B2GP-PLYP-D3(BJ)": 13.38, "CCSD(T)": 13.6}, {"member": "e⁻ + [AlH3]2 → AlH3⁺ + AlH3 + 2 e⁻", "ωB97M-V": 11.76, "PBE0-D3(BJ)": 11.76, "r²SCAN-D4": 11.75, "B2GP-PLYP-D3(BJ)": 11.76, "CCSD(T)": 11.91}, {"member": "e⁻ + [GaH3]2 → GaH3⁺ (as loosely held pieces) + GaH3 + 2 e⁻", "note": "GaH3⁺ has 1 stretched or broken Ga–H bond (2.17 Å). Without the long bond, its pieces are GaH2 (Hirshfeld charge +0.82) and H (Hirshfeld charge +0.18). So this value isn't comparable with an intact ion's.", "ωB97M-V": 11.22, "PBE0-D3(BJ)": 11.2, "r²SCAN-D4": 11.34, "B2GP-PLYP-D3(BJ)": 11.2, "CCSD(T)": 11.33}, {"member": "e⁻ + [InH3]2 → InH3⁺ (as loosely held pieces) + InH3 + 2 e⁻", "note": "InH3⁺ has 1 stretched or broken In–H bond (2.45 Å). Without the long bond, its pieces are InH2 (Hirshfeld charge +0.85) and H (Hirshfeld charge +0.15). So this value isn't comparable with an intact ion's.", "ωB97M-V": 10.54, "PBE0-D3(BJ)": 10.43, "r²SCAN-D4": 10.52, "B2GP-PLYP-D3(BJ)": 10.5, "CCSD(T)": 10.57}], "agreement": {"margin": 0.05, "all methods": {"on_each_member's_sign": {"agree": 4, "disagree": 0}, "on_each_pair's_order": {"agree": 6, "disagree": 0}}, "PBE0-D3(BJ) against ωB97M-V": {"on_each_member's_sign": {"agree": 4, "disagree": 0}, "on_each_pair's_order": {"agree": 6, "disagree": 0}, "mean_difference": 0.0025, "mean_absolute_difference_as_percent_of_the_mean_size": 0.6, "mean_absolute_difference_in_changes_between_members_as_percent_of_their_mean_size": 8.2}, "r²SCAN-D4 against ωB97M-V": {"on_each_member's_sign": {"agree": 4, "disagree": 0}, "on_each_pair's_order": {"agree": 6, "disagree": 0}, "mean_difference": 0.035, "mean_absolute_difference_as_percent_of_the_mean_size": 0.4, "mean_absolute_difference_in_changes_between_members_as_percent_of_their_mean_size": 5.1}, "B2GP-PLYP-D3(BJ) against ωB97M-V": {"on_each_member's_sign": {"agree": 4, "disagree": 0}, "on_each_pair's_order": {"agree": 6, "disagree": 0}, "mean_difference": -0.0425, "mean_absolute_difference_as_percent_of_the_mean_size": 0.4, "mean_absolute_difference_in_changes_between_members_as_percent_of_their_mean_size": 3.7}, "CCSD(T) against ωB97M-V": {"on_each_member's_sign": {"agree": 4, "disagree": 0}, "on_each_pair's_order": {"agree": 6, "disagree": 0}, "mean_difference": 0.1, "mean_absolute_difference_as_percent_of_the_mean_size": 0.9, "mean_absolute_difference_in_changes_between_members_as_percent_of_their_mean_size": 3.8}}}, {"quantity": "the threshold at 0 K of dissociative attachment, with the electron on what remains, in eV", "methods_and_checks": ["A threshold is the least energy that an electron has to bring for the parts at rest, with no barrier or resonance calculated, and a negative one means that the step gives out energy. Single points in PySCF, in a triple-zeta basis with diffuse functions (quadruple zeta for CCSD(T)), on ωB97X-D3(BJ) structures, with a shared spin–orbit shift and, unless the value is vertical, zero-point energy. A member may never have been made. Each ion has the lowest form that any start reached. Other isomers weren't searched for, and may lie lower. Thresholds of attachment aren't checked against measurements."], "members": [{"member": "e⁻ + [AlH3]2 → AlH3⁻ + AlH3", "ωB97M-V": 1.13, "PBE0-D3(BJ)": 1.04, "r²SCAN-D4": 1.02, "B2GP-PLYP-D3(BJ)": 1.17, "CCSD(T)": 1.08}, {"member": "e⁻ + [GaH3]2 → GaH3⁻ + GaH3", "ωB97M-V": 0.72, "PBE0-D3(BJ)": 0.75, "r²SCAN-D4": 0.73, "B2GP-PLYP-D3(BJ)": 0.85, "CCSD(T)": 0.74}, {"member": "e⁻ + [InH3]2 → InH3⁻ + InH3", "ωB97M-V": 0.38, "PBE0-D3(BJ)": 0.39, "r²SCAN-D4": 0.36, "B2GP-PLYP-D3(BJ)": 0.55, "CCSD(T)": 0.39}], "agreement": {"margin": 0.05, "all methods": {"on_each_member's_sign": {"agree": 3, "disagree": 0}, "on_each_pair's_order": {"agree": 3, "disagree": 0}}, "PBE0-D3(BJ) against ωB97M-V": {"on_each_member's_sign": {"agree": 3, "disagree": 0}, "on_each_pair's_order": {"agree": 3, "disagree": 0}, "mean_difference": -0.0167, "mean_absolute_difference_as_percent_of_the_mean_size": 5.8, "mean_absolute_difference_in_changes_between_members_as_percent_of_their_mean_size": 16.0}, "r²SCAN-D4 against ωB97M-V": {"on_each_member's_sign": {"agree": 3, "disagree": 0}, "on_each_pair's_order": {"agree": 3, "disagree": 0}, "mean_difference": -0.04, "mean_absolute_difference_as_percent_of_the_mean_size": 6.3, "mean_absolute_difference_in_changes_between_members_as_percent_of_their_mean_size": 16.0}, "B2GP-PLYP-D3(BJ) against ωB97M-V": {"on_each_member's_sign": {"agree": 3, "disagree": 0}, "on_each_pair's_order": {"agree": 3, "disagree": 0}, "mean_difference": 0.113, "mean_absolute_difference_as_percent_of_the_mean_size": 15.2, "mean_absolute_difference_in_changes_between_members_as_percent_of_their_mean_size": 17.3}, "CCSD(T) against ωB97M-V": {"on_each_member's_sign": {"agree": 3, "disagree": 0}, "on_each_pair's_order": {"agree": 3, "disagree": 0}, "mean_difference": -0.00667, "mean_absolute_difference_as_percent_of_the_mean_size": 3.6, "mean_absolute_difference_in_changes_between_members_as_percent_of_their_mean_size": 9.3}}}]}